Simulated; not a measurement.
{"material": "amorphous Ge₃₄Sb₃₄Te₃₂", "nominal_atomic_percent": {"Ge": 34.0, "Sb": 34.0, "Te": 32.0}, "how_its_cells_were_made": "A learned potential (a NEP) cooled 6 melts of about 100 atoms (starting temperature 1200 K) at 0.7 K/ps, under 0.3 GPa, and another, PET-MAD, annealed them. VASP, in r²SCAN+rVV10 without spin, then relaxed each glass's atoms and volume at 0 K. The melts were cooled under a load, which was chosen to bring six trial glasses near their measured densities. So fast a quench leaves more disorder than a real glass has, and the composition may really crystallise or unmix.", "cell": "Number 1 of 6. One cell's values scatter about the glass's.", "atoms_in_the_cell": {"Ge": 34, "Sb": 34, "Te": 32}, "structure": {"method": "A learned potential's quench, last relaxed in r²SCAN+rVV10 by our DFT code.", "cubic_cell_side_angstrom": 14.579, "positions_angstrom": {"Ge": [[2.76, 11.69, 6.95], [3.71, 8.0, 5.82], [12.22, 9.8, 11.69], [2.11, 4.14, 0.59], [3.59, 12.19, 9.19], [2.93, 8.49, 3.53], [4.67, 5.75, 5.55], [9.63, 10.64, 3.28], [5.14, 14.15, 2.22], [5.95, 12.87, 8.97], [6.95, 7.55, 10.2], [12.85, 2.76, 8.04], [4.97, 13.99, 12.71], [0.96, 9.91, 13.65], [7.48, 11.23, 9.99], [10.66, 9.26, 9.7], [7.36, 9.88, 3.71], [12.32, 12.91, 1.97], [6.21, 9.66, 11.39], [8.95, 10.27, 8.15], [11.13, 1.26, 11.41], [2.97, 0.82, 2.19], [12.18, 3.26, 0.37], [4.18, 10.55, 0.23], [4.46, 12.31, 3.7], [7.34, 8.61, 13.43], [11.73, 9.08, 5.77], [7.77, 7.7, 4.74], [3.25, 13.54, 5.37], [14.2, 12.55, 10.68], [6.6, 6.14, 14.03], [3.08, 10.75, 2.44], [6.09, 11.3, 5.19], [10.2, 7.23, 4.96]], "Sb": [[12.64, 10.05, 1.25], [4.51, 6.93, 1.93], [10.44, 11.43, 5.8], [2.2, 4.58, 5.28], [8.33, 3.7, 6.11], [0.53, 10.23, 7.29], [10.01, 4.21, 1.83], [11.55, 6.43, 2.84], [6.46, 1.46, 3.58], [7.8, 7.81, 7.55], [3.52, 6.25, 9.37], [4.03, 1.91, 12.77], [14.19, 7.8, 0.14], [9.99, 5.84, 7.26], [14.02, 10.05, 4.57], [5.2, 0.73, 6.12], [4.88, 9.96, 7.13], [2.02, 3.82, 9.94], [9.58, 12.75, 1.68], [7.97, 2.89, 12.64], [2.96, 12.24, 12.81], [8.59, 12.94, 11.74], [14.47, 2.71, 4.02], [6.54, 0.28, 10.7], [13.11, 4.3, 12.16], [8.77, 1.73, 8.25], [3.59, 10.08, 10.87], [1.16, 14.29, 3.88], [2.67, 2.66, 7.39], [6.19, 9.19, 1.36], [10.52, 2.46, 4.63], [10.16, 8.7, 1.45], [7.2, 13.31, 6.64], [6.53, 5.59, 3.65]], "Te": [[0.53, 7.51, 3.75], [5.5, 4.77, 7.83], [0.26, 9.8, 10.96], [2.06, 13.94, 10.42], [11.01, 0.69, 6.86], [3.15, 8.29, 13.72], [9.49, 7.12, 10.81], [14.13, 5.04, 9.41], [5.91, 2.89, 0.11], [9.2, 5.26, 13.83], [12.87, 1.2, 2.03], [10.15, 3.39, 10.14], [1.05, 5.3, 12.92], [5.98, 5.38, 11.47], [3.78, 3.12, 3.16], [0.3, 1.16, 7.17], [10.04, 1.2, 13.81], [12.36, 11.74, 13.53], [13.37, 12.27, 8.13], [6.54, 13.41, 0.15], [14.35, 4.62, 1.86], [8.9, 14.46, 3.84], [13.69, 1.5, 11.7], [9.23, 10.39, 13.56], [12.7, 4.31, 5.73], [1.0, 12.24, 1.84], [10.68, 13.69, 9.99], [1.7, 6.96, 7.23], [12.03, 7.48, 12.94], [1.74, 1.47, 14.49], [12.46, 8.13, 8.13], [12.65, 12.98, 4.62]]}}, "density": {"method": "The volume that VASP's r²SCAN+rVV10 gave after the learned potential's quench.", "known_error": "It was about 4% under the measured density in 32 chalcogenide glasses and films.", "g_per_cm3": 5.73}, "thermal_conductivity": {"method": "Calculated by the harmonic theory of Allen and Feldman, in r²SCAN+rVV10 without spin, by our plane-wave PAW DFT code. That relaxed the cell's atoms again at its volume, to 0.003 eV/Å, and found its force constants by perturbation theory, at 300 eV and Γ. They were interpolated to 4×4×4 wavevectors. The long-ranged forces of the Born charges are left out in this cell, where the filled and empty levels at that k-point, which may be a defect's, lie within 0.5 eV, and the levels there are smeared by 0.05 eV. A mode's diffusivity sums its couplings to the others by the heat flux, and we gave that sum's delta function a Gaussian's standard deviation of 0.33 meV, which is four spacings of the lower half of the modes. The modes have Bose–Einstein statistics, and the structure is frozen at every temperature. Anharmonicity, the long free paths of sound waves, any electrons' heat and a film's interfaces are left out.", "known_error": "It usually reads low, and it failed its check on changes. For about 35 chalcogenide glasses and films at room temperature, it gave a median of about 0.75 of the measured value, and 0.6 to 1.15 for eight in ten. Most bulk selenides read about 0.7, as did Ge₂Sb₂Te₅, the best-measured film, while one laboratory's films and two Te-rich glasses mostly read high. It followed the changes among bulk Ge–Ga–Se glasses, but among like tellurides it did worse than assuming none. Other temperatures are unchecked, and many such glasses soften or crystallise below 600 K.", "at_300_k_w_per_m_k": 0.158, "along_x_y_and_z_at_300_k_w_per_m_k": [0.157, 0.141, 0.175], "by_temperature_w_per_m_k": {"100 K": 0.147, "150 K": 0.154, "200 K": 0.156, "250 K": 0.157, "300 K": 0.158, "400 K": 0.158, "500 K": 0.159, "600 K": 0.159}}, "run_times": ["r²SCAN+rVV10 relaxation, perturbation theory and Allen–Feldman sums in our DFT code (100 atoms): 1,000 s on 16 vCPUs (AMD EPYC)."]}